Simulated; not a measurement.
{"formula": "HfZrFeCu", "space_group": "F-43m", "property": "orbital make-up of the electronic states", "method": {"name": "r²SCAN, with Löwdin's projections of the states", "program": "our DFT code", "known_error": "In our tests on 61 crystals, our DFT code and VASP agreed within 0.05 eV on a centre and 1 point on a share nine times in ten, but another choice of orbitals often changes a share by 10 to 60% of itself, and typically moves a centre by 0.1 eV, or by 0.3 for an early metal's d and 0.7 for a metal's p."}, "notes": ["Our DFT code projects the states on free atoms' orbitals, made orthogonal by Löwdin's method, and our own script averages over energy, so counts and shares are approximate.", "A shell's centre is the mean energy of the middle 80% of its filled states, over all its element's atoms, and its marks are the means around their 10% and 90% points. Its count includes its share of the bonds, so a formally empty shell has one too.", "Energies are from the Fermi level, and states are counted down to −12 eV, or −17 for Hf 5d and Zr 4d. A shell may have gaps between its marks, so its centre is a mean and needn't be a level. Weight in a distant band can pull a mark far out, and the centre too.", "Densities of states are of both spins, and are converged to about 5%, except beside narrow peaks and in dips. Those at the Fermi level are averaged over about 0.1 eV, so beside a steep edge they take in its tail.", "The rest of the states lies in shells that aren't named, such as most elements' outer s, or in no orbital, as between the atoms. Most metals' empty p shells aren't projected on, so their neighbours' counts and shares take in part of that weight.", "These states are calculated without spin–orbit coupling, which would split Hf 5d.", "The remaining notes are on the crystal's structure and ground state.", "r²SCAN puts the magnetic metals Cr, Fe and Co too low in energy beside many of their compounds, so one that has been made can seem unstable, most of all where that element is among its competing phases.", "r²SCAN can give a metal moments that are too large, or that the real one lacks, and can choose the wrong order."], "values": {"filled_shells": {"Hf 5d": {"electrons_per_atom": 3.1, "centre_eV": -2.17, "lower_mark_eV": -4.3, "upper_mark_eV": -0.4}, "Zr 4d": {"electrons_per_atom": 3.2, "centre_eV": -2.18, "lower_mark_eV": -4.3, "upper_mark_eV": -0.4}, "Fe 3d": {"electrons_per_atom": 6.9, "centre_eV": -1.66, "lower_mark_eV": -3.0, "upper_mark_eV": -0.6}, "Cu 3d": {"electrons_per_atom": 9.6, "centre_eV": -3.53, "lower_mark_eV": -4.0, "upper_mark_eV": -2.3}}, "states_at_the_fermi_level_per_eV_per_atom": 0.7, "mean_states_per_eV_per_atom_in_ranges_from_the_fermi_level": {"−1.5 to 0 eV": 1.04, "−0.3 to 0 eV": 0.75, "0 to 0.3 eV": 0.65, "0 to 1.5 eV": 0.69}, "shares_at_the_fermi_level_percent": {"Hf 5d": 26, "Zr 4d": 26, "Fe 3d": 20, "Cu 3d": 6, "the rest": 22}, "states_at_the_fermi_level_per_eV_per_atom_of_its_element": {"Hf 5d": 0.73, "Zr 4d": 0.72, "Fe 3d": 0.58, "Cu 3d": 0.17}}, "structure": {"cell": {"a": 6.426}, "sites": [["Hf", "4a", 0, 0, 0], ["Zr", "4b", 0.5, 0.5, 0.5], ["Fe", "4c", 0.25, 0.25, 0.25], ["Cu", "4d", 0.75, 0.75, 0.75]], "relaxed_in": "r²SCAN", "starting_structure": "a calculated one from the Alexandria database"}, "ground_state": {"method": "r²SCAN", "program": "our DFT code", "energy_above_hull_meV_per_atom": 97, "magnetic_order": "ferrimagnetic"}, "notes_on_the_results": {"notes": ["Within 1.5 eV of the Fermi level the density of states, per eV and atom and averaged over about 0.1 eV, is highest (1.68) at −1.10 eV. It stays above half of that from −1.28 to −0.28 eV. Within 1.5 eV of the Fermi level it is lowest (0.52) at +1.25 eV."]}, "run_times": {"this_property": ["Our DFT code, r²SCAN single point with density of states (4 atoms, 10×10×10 k-mesh, 18×18×18 k-mesh for the density of states, spin-polarised): 65 s on 4 vCPUs (AMD EPYC)."]}}